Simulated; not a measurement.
{"property": "core-level binding energies and their shifts (XPS)", "surface": "Ru(0001), with a quarter layer of O in hcp hollows (2×2)", "species": "C4F6 (hexafluorobutadiene), adsorbed whole. 3 of its C are each bonded to 1 Ru of the surface; 1 of its C is bonded to 1 O of the surface. Within the slab 1 Ru–O bond opened.", "structure_from": "r²SCAN+rVV10 in our DFT code relaxed it, after a search with a learned potential. It's the lowest structure found in which the adsorbate stays whole, but the search also met a lower product of a reaction. In that functional it lies at -2.32 eV from the clean slab and the free adsorbate.", "series": ["Core levels after adsorption of the fluorocarbons on Ru(0001), with a quarter layer of O in hcp hollows (2×2), changing the carbon frame", "Core levels after adsorption of C4F6 on metals with adsorbed O, changing the metal, with its usual cover of O", "Core levels after adsorption of C4F6 on the metals, nitrides and oxides that meet in selective deposition, changing the surface", "Core levels after adsorption of C4F6 on Ru(0001), changing how the surface is ended"], "slab": "The slab was cut from the bulk crystal, with 4 atomic layers. The lowest 2 are held at the bulk's places. Here its cell has 64 Ru, 4 O, 6 F and 4 C in all, on 1.01 nm², which makes 0.99 of the added species per nm².", "definition": "A binding energy is the energy that takes one electron out of that atom's core shell, with the other electrons relaxed and the nuclei held, as in the main line of an X-ray photoelectron spectrum (XPS). It counts from the Fermi level. For a shift from a gas, the clean face's work function is added. A shift is this line less the other, so that a positive one is a higher binding energy. Its initial-state part is the change in the depth of the shell's Kohn–Sham level without a hole, and its final-state part is the rest, which is negative where the hole is better screened. Satellites, multiplets and vibrations are left out.", "method": "Plane-wave PAW DFT in VASP 6.6.1, in r²SCAN, RPBE and PBEsol, all on that one structure, with a cutoff of 450 eV, real-space projectors, Gaussian smearing of 0.15 eV, a shifted 3×3 mesh, and the Coulomb kernel cut off across the vacuum. The PAW files are Ru, O, F and C. Each energy is the difference of two self-consistent total energies, with and without the hole (ΔSCF). The hole is spherical and has no spin, and the rest of the core is frozen. The runs have no spin. The electron goes to the Fermi level. Our own classical correction, for a charge and its mirror image with the calculated dipole, takes out the repulsion of the hole's periodic images. Charges are Bader's, from critic2, and count the hole's own. They're only a rough guide to a shift, since a hole makes its atom's basin swell, and the border between two atoms of one element moves easily. So a species' gain of Bader electrons overstates what the hole draws from the slab, most of all where its atom is bonded to the surface. A bond here is a distance within about 0.4 Å of the sum of two covalent radii.", "scale": "The calculation gives only differences, so each functional is made to match one measured line of each element, which no shift depends on: C 1s at 290.84 eV in CH4 gas (as given by Wang and Chong, 2025); F 1s at 694.31 eV in HF gas (as given by Beach, 1985); Ru 3d5/2 at 280 eV from the Fermi level in ruthenium (as given by the X-Ray Data Booklet); O 1s at 539.9 eV in H2O gas (as given by Ozaki et al., 2016).", "known_errors": "Our lab check was on faces of metals, clean and with atoms or small molecules. r²SCAN missed 19 measured shifts of the substrate's own top atoms by 0.07 eV on average, or 20% of their mean size (RPBE by 0.06 eV and PBEsol by 0.06 eV), and by 0.1 at most, and had the right sign in 15 of the 15 of 0.2 eV or more. It missed 34 binding energies by 0.20 eV on average, or 0.05% (RPBE by 0.26 eV and PBEsol by 0.27 eV), and by 0.7 at most. In a change of those from one species or surface to another it missed by 0.29 eV, or 23% of the changes' mean size. That met our own marks. It had no case like this one, with such a species on this sort of substrate, so these values' errors may be larger. On the molecules by which we chose the PAW files, r²SCAN's shifts differed on average from those of all-electron PySCF, whose whole core relaxes, by 0.05 eV for C (1%; 10 molecules; 0.03 eV in the final-state part alone), 0.03 eV for F (3%; 8 molecules; 0.01 eV in the final-state part alone), 0.34 eV for Ru (5%; 3 molecules; 0.07 eV in the final-state part alone) and 0.03 eV for O (2%; 8 molecules; 0.05 eV in the final-state part alone). In tests on Al, Cu or Ru, a line moved by 0.02 eV on average and 0.07 at most with the holes twice as far apart, at the same coverage (6 holes, in PBEsol); by 0.01 eV on average and 0.02 at most with a finer k-mesh (6 holes, in PBEsol); by 0.04 eV on average and 0.14 at most with a cutoff of 600 eV and exact projectors (6 holes, in r²SCAN). At the top of a tall species the holes' distance moved one by 0.11 eV. No thicker slab of a metal was tested. No shift of a surface species from a free molecule was checked against measurements, and such a one also has the error of the face's vacuum level. The lines are for this coverage, and include the field of the species in the other cells. In three PBEsol tests outside metals, a quarter of the coverage moved a line by 0.14 to 0.37 eV, or 14 to 27% of the species' change to the vacuum level. A line also depends on its structure: bonds 0.02 Å shorter moved one molecule's Hf 4f by 0.22 eV.", "substrate": {"about": "Its own lines are of a hole in a supercell of 96 atoms of the bulk crystal, at the slab's calculated lattice. The scales' crystals have lattices of their own, so even a pure metal's line can differ a little from the one that sets its scale.", "binding_energy_eV": {"Ru 3d5/2": {"r²SCAN": 279.99, "RPBE": 280.0, "PBEsol": 279.99}}, "clean_face's_work_function_eV": {"r²SCAN": 5.21, "RPBE": 5.02, "PBEsol": 5.3}, "work_function_with_the_species_in_r²SCAN_eV": 5.92}, "lines": [{"line": "C 1s", "atom": "C1", "which_is": "C in C4F6, bonded to 2 F and C, and to Ru of the surface", "atoms_like_it_with_itself": 1, "bond_lengths_ang": {"F": [1.36, 1.38], "C": [1.51], "surface Ru": [2.1]}, "height_over_the_clean_face's_outermost_heavy_atom_ang": 0.9, "binding_energy_eV": {"r²SCAN": 287.34, "RPBE": 287.29, "PBEsol": 287.43}, "shifts": [{"from": "free C4F6's C bonded to 2 F and C", "eV": {"r²SCAN": -3.54, "RPBE": -3.4, "PBEsol": -3.23}, "initial-state_part_in_r²SCAN_eV": -0.64, "final-state_part_in_r²SCAN_eV": -2.9}], "in_r²SCAN": {"bader_charge_without_and_with_the_hole_e": [1.06, 0.25], "species'_gain_of_bader_electrons_with_the_hole": 0.84, "correction_for_the_hole's_images_already_included_eV": -0.01}}, {"line": "F 1s", "atom": "F2", "which_is": "F in C4F6, bonded to C", "atoms_like_it_with_itself": 6, "bond_lengths_ang": {"C": [1.38]}, "height_over_the_clean_face's_outermost_heavy_atom_ang": 1.4, "binding_energy_eV": {"r²SCAN": 685.34, "RPBE": 685.32, "PBEsol": 685.38}, "shifts": [{"from": "free C4F6's F bonded to C (the mean of 6 such atoms, at 694.42 eV in r²SCAN, which lie from 693.71 to 694.79)", "eV": {"r²SCAN": -3.87, "RPBE": -3.87, "PBEsol": -3.72}, "initial-state_part_in_r²SCAN_eV": -1.05, "final-state_part_in_r²SCAN_eV": -2.82}], "in_r²SCAN": {"bader_charge_without_and_with_the_hole_e": [-0.67, 0.02], "species'_gain_of_bader_electrons_with_the_hole": 0.63, "range_of_the_like_atoms'_initial-state_shifts_from_this_one_eV": [-0.06, 0.53], "correction_for_the_hole's_images_already_included_eV": -0.03}}, {"line": "C 1s", "atom": "C3", "which_is": "C in C4F6, bonded to F and 2 C, and to Ru of the surface", "atoms_like_it_with_itself": 2, "bond_lengths_ang": {"F": [1.37], "C": [1.43, 1.55], "surface Ru": [2.15]}, "height_over_the_clean_face's_outermost_heavy_atom_ang": 1.0, "binding_energy_eV": {"r²SCAN": 286.04, "RPBE": 286.0, "PBEsol": 286.14}, "shifts": [{"from": "free C4F6's C bonded to 2 C and F", "eV": {"r²SCAN": -2.92, "RPBE": -2.83, "PBEsol": -2.65}, "initial-state_part_in_r²SCAN_eV": 0.35, "final-state_part_in_r²SCAN_eV": -3.27}], "in_r²SCAN": {"bader_charge_without_and_with_the_hole_e": [0.51, -0.41], "species'_gain_of_bader_electrons_with_the_hole": 0.86, "range_of_the_like_atoms'_initial-state_shifts_from_this_one_eV": [0.0, 0.22], "correction_for_the_hole's_images_already_included_eV": -0.01}}, {"line": "C 1s", "atom": "C4", "which_is": "C in C4F6, bonded to 2 F and C, and to O of the surface", "atoms_like_it_with_itself": 1, "bond_lengths_ang": {"F": [1.35, 1.37], "C": [1.55], "surface O": [1.35]}, "height_over_the_clean_face's_outermost_heavy_atom_ang": 1.4, "binding_energy_eV": {"r²SCAN": 289.94, "RPBE": 289.74, "PBEsol": 289.81}, "shifts": [{"from": "free C4F6's C bonded to 2 F and C", "eV": {"r²SCAN": -0.95, "RPBE": -0.95, "PBEsol": -0.85}, "initial-state_part_in_r²SCAN_eV": 1.04, "final-state_part_in_r²SCAN_eV": -1.99}], "in_r²SCAN": {"bader_charge_without_and_with_the_hole_e": [1.85, 0.73], "species'_gain_of_bader_electrons_with_the_hole": 1.18, "correction_for_the_hole's_images_already_included_eV": -0.04}}, {"line": "Ru 3d5/2", "atom": "Ru5", "which_is": "surface Ru bonded to 9 Ru, and to 2 C of the species", "atoms_like_it_with_itself": 1, "bond_lengths_ang": {"Ru": "2.61 to 2.78", "species C": [2.15, 2.21]}, "height_over_the_clean_face's_outermost_heavy_atom_ang": -1.0, "binding_energy_eV": {"r²SCAN": 279.82, "RPBE": 279.82, "PBEsol": 279.81}, "shifts": [{"from": "the substrate's own line", "eV": {"r²SCAN": -0.18, "RPBE": -0.17, "PBEsol": -0.18}, "initial-state_part_in_r²SCAN_eV": -0.31, "final-state_part_in_r²SCAN_eV": 0.13}], "in_r²SCAN": {"bader_charge_without_and_with_the_hole_e": [0.08, -0.23], "correction_for_the_hole's_images_already_included_eV": 0.0}}, {"line": "O 1s", "atom": "O6", "which_is": "surface O bonded to 2 Ru, and to C of the species", "atoms_like_it_with_itself": 1, "bond_lengths_ang": {"Ru": [2.19, 2.2], "species C": [1.35]}, "height_over_the_clean_face's_outermost_heavy_atom_ang": 0.5, "binding_energy_eV": {"r²SCAN": 531.19, "RPBE": 531.19, "PBEsol": 531.37}, "in_r²SCAN": {"bader_charge_without_and_with_the_hole_e": [-1.14, -0.73], "correction_for_the_hole's_images_already_included_eV": -0.02}}, {"line": "Ru 3d5/2", "atom": "Ru7", "which_is": "surface Ru bonded to 9 Ru, and to C of the species", "atoms_like_it_with_itself": 1, "bond_lengths_ang": {"Ru": "2.57 to 2.74", "species C": [2.1]}, "height_over_the_clean_face's_outermost_heavy_atom_ang": -1.2, "binding_energy_eV": {"r²SCAN": 279.59, "RPBE": 279.62, "PBEsol": 279.62}, "shifts": [{"from": "the substrate's own line", "eV": {"r²SCAN": -0.4, "RPBE": -0.38, "PBEsol": -0.38}, "initial-state_part_in_r²SCAN_eV": -0.43, "final-state_part_in_r²SCAN_eV": 0.03}], "in_r²SCAN": {"bader_charge_without_and_with_the_hole_e": [0.12, -0.21], "correction_for_the_hole's_images_already_included_eV": 0.0}}], "agreement_of_the_functionals": {"shifts_whose_sign_they_agree_on": 6, "shifts_whose_sign_they_disagree_on": 0, "their_mean_span": "0.14 eV, or 7% of the shifts' mean size"}, "clean_face's_top_atoms'_binding_energies_in_r²SCAN_eV": ["O bonded to 3 Ru, 0.0 Å deep: 530.12", "Ru bonded to O and 9 Ru, 1.1 Å deep: 280.10", "Ru bonded to 9 Ru, 1.2 Å deep: 279.49", "Ru bonded to 12 Ru, 3.2 Å deep: 280.20"], "structure": {"about": "In Å, with z along the outward normal. The atoms with lines are numbered, and the rest of the species and the slab's nearest atoms follow.", "cell_ang": [[10.788, 0.0, 0.0], [-5.394, 9.343, 0.0], [0.0, 0.0, 21.0]], "atoms": ["C1 0.00 0.00 0.00", "F2 -0.18 -1.26 0.53", "C3 2.64 -0.32 0.18", "C4 2.72 -1.81 0.59", "Ru5 2.35 0.17 -1.89", "O6 2.32 -2.65 -0.39", "Ru7 -0.33 0.11 -2.07", "F 4.03 -2.08 0.89", "F 2.03 -2.04 1.72", "F 3.66 0.37 0.79", "C 1.44 0.45 0.11", "F 1.54 1.70 0.62", "F -0.79 0.82 0.74", "Ru 0.98 -2.24 -2.07", "Ru 3.68 -2.25 -2.08", "Ru 2.33 -4.52 -2.10", "Ru -0.37 -1.44 -4.11", "Ru 1.00 0.93 -4.13", "Ru -1.73 0.92 -4.10", "Ru 3.61 2.45 -2.02", "Ru 1.06 2.46 -2.02", "Ru 5.00 0.11 -2.09", "Ru 3.66 0.92 -4.11", "Ru -1.63 -2.26 -2.01", "Ru -1.80 2.41 -2.00", "Ru -3.07 0.21 -2.00", "Ru 2.33 -1.42 -4.13", "O -0.38 3.27 -0.90", "O -3.07 -1.45 -0.90", "O 5.03 3.23 -0.87"]}, "run_times": ["the ground state of a slab in VASP, in PBEsol and then RPBE and then r²SCAN (78 atoms): 2,118 s on 16 vCPUs (AMD EPYC).", "a core hole of a slab in VASP, in PBEsol and then RPBE and then r²SCAN, 7 runs (78 atoms): 1,260 to 2,485 s each on 16 vCPUs (AMD EPYC, Intel Xeon)."]}